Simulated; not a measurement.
{"formula": "HfPt5As", "space_group": "P4/mmm", "property": "orbital make-up of the electronic states", "method": {"name": "r²SCAN, with Löwdin's projections of the states", "program": "our DFT code", "known_error": "In our tests on 61 crystals, our DFT code and VASP agreed within 0.05 eV on a centre and 1 point on a share nine times in ten, but another choice of orbitals often changes a share by 10 to 60% of itself, and typically moves a centre by 0.1 eV, or by 0.3 for an early metal's d and 0.7 for a metal's p."}, "notes": ["Our DFT code projects the states on free atoms' orbitals, made orthogonal by Löwdin's method, and our own script averages over energy, so counts and shares are approximate.", "A shell's centre is the mean energy of the middle 80% of its filled states, over all its element's atoms, and its marks are the means around their 10% and 90% points. Its count includes its share of the bonds, so a formally empty shell has one too.", "Energies are from the Fermi level, and states are counted down to −12 eV, or −17 for Hf 5d, As 4s and As 4p. A shell may have gaps between its marks, so its centre is a mean and needn't be a level. Weight in a distant band can pull a mark far out, and the centre too.", "Densities of states are of both spins, and are converged to about 5%, except beside narrow peaks and in dips. Those at the Fermi level are averaged over about 0.1 eV, so beside a steep edge they take in its tail.", "The rest of the states lies in shells that aren't named, such as most elements' outer s, or in no orbital, as between the atoms. Most metals' empty p shells aren't projected on, so their neighbours' counts and shares take in part of that weight.", "These states are calculated without spin–orbit coupling, which would split Hf 5d and Pt 5d."], "values": {"filled_shells": {"Hf 5d": {"electrons_per_atom": 2.8, "centre_eV": -4.47, "lower_mark_eV": -6.9, "upper_mark_eV": -1.9}, "Pt 5d": {"electrons_per_atom": 8.9, "centre_eV": -4.13, "lower_mark_eV": -6.4, "upper_mark_eV": -1.9}, "As 4s": {"electrons_per_atom": 1.7, "centre_eV": -12.78, "lower_mark_eV": -14.0, "upper_mark_eV": -3.8}, "As 4p": {"electrons_per_atom": 3.5, "centre_eV": -5.89, "lower_mark_eV": -8.2, "upper_mark_eV": -1.9}}, "states_at_the_fermi_level_per_eV_per_atom": 0.36, "mean_states_per_eV_per_atom_in_ranges_from_the_fermi_level": {"−1.5 to 0 eV": 0.32, "−0.3 to 0 eV": 0.36, "0 to 0.3 eV": 0.36, "0 to 1.5 eV": 0.56}, "shares_at_the_fermi_level_percent": {"Pt 5d": 57, "As 4p": 13, "Hf 5d": 7, "As 4s": 4, "the rest": 20}, "states_at_the_fermi_level_per_eV_per_atom_of_its_element": {"Hf 5d": 0.17, "Pt 5d": 0.29, "As 4s": 0.095, "As 4p": 0.34}}, "structure": {"cell": {"a": 4.018, "c": 7.172}, "sites": [["Hf", "1a", 0, 0, 0], ["Pt", "1c", 0.5, 0.5, 0], ["Pt", "4i", 0, 0.5, 0.2774], ["As", "1d", 0.5, 0.5, 0.5]], "relaxed_in": "r²SCAN", "starting_structure": "a calculated one, made by putting other elements into a structure from the Materials Project or the Crystallography Open Database and relaxing it with the learned potential PET-OMat"}, "ground_state": {"method": "r²SCAN", "program": "our DFT code", "energy_above_hull_meV_per_atom": 30, "magnetic_order": "none"}, "notes_on_the_results": {"notes": ["Within 1.5 eV of the Fermi level the density of states, per eV and atom and averaged over about 0.1 eV, is highest (0.70) at +0.50 eV. Within 1.5 eV of the Fermi level it is lowest (0.15) at −0.65 eV."]}, "run_times": {"this_property": ["Our DFT code, r²SCAN single point with density of states (7 atoms, 405 k-points, 2,304-point k-mesh for the density of states): 39 s on 4 vCPUs (AMD EPYC)."]}}